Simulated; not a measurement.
{"formula": "Sc3MgIn4", "space_group": "I4/mmm", "property": "surface energy and work function", "of": {"face": "(1 0 1)", "terminations": ["Mg, with In at 0.54 Å beneath it as cut", "In, with Sc at 0.57 Å, In at 1.10 Å, Sc at 1.64 Å, In at 2.18 Å and Sc at 2.70 Å beneath it as cut"]}, "method": {"name": "r²SCAN on a slab", "program": "dft", "known_error": "In our r²SCAN tests on four faces of Fe and Ni, work functions were 0.25 to 1.0 eV too low, and Fe's mean surface energy matched measurement; other magnets' are untested."}, "notes": ["The slab was started in the crystal's magnetic order, and no other was tried at the face.", "The surface stress is rough: in our test on one face of a metal, it went from 0.8 to 1.9 N/m with the mesh and the thickness.", "The moments are sizes, for each element's outermost atoms, however deep those lie. Each is within a sphere whose radius is about 0.4 of its atom's shortest bond, so a change in that bond at the face changes the value by that alone.", "The slab's two sides differ, so its energy and stress are their means, and any pair of numbers is in the order of the terminations.", "The slab is bare and stoichiometric. A learned potential (PET-OMat) chose its cut and starting positions, from which r²SCAN relaxed it, with its middle held. A reconstruction may have been missed, and no other thickness was tried.", "The remaining notes are on the crystal's structure and ground state.", "r²SCAN can give a metal moments that are too large, or that the real one lacks, and can choose the wrong order."], "caution": "The crystal's structure or ground state is in some doubt; see the notes after the results.", "structure": {"cell": {"a": 4.494, "c": 17.522}, "sites": [["Sc", "2a", 0, 0, 0], ["Sc", "4e", 0, 0, 0.2453], ["Mg", "2b", 0, 0, 0.5], ["In", "8g", 0, 0.5, 0.1241]], "relaxed_in": "r²SCAN", "starting_structure": "a calculated one from the Alexandria database", "slab": {"atoms": 24, "thickness_A": 13.1, "surface_cell": {"a": 4.49, "b": 9.32, "gamma": 104.0}}}, "values": {"mean_surface_energy_J_per_m2": 1.08, "work_function_eV": [3.6, 4.16], "mean_tensile_surface_stress_averaged_over_directions_N_per_m": 1.5, "outer_atoms_move_out_from_slab_middle_A": [{"Mg": -0.12}, {"In": -0.07}], "moment_within_spheres_of_topmost_atoms_μB": [{"Sc": 0.22}, {"Sc": 0.15}], "their_moment_within_spheres_in_the_crystal_μB": [{"Sc": 0.38}, {"Sc": 0.38}]}, "ground_state": {"method": "r²SCAN", "program": "dft", "energy_above_hull_meV_per_atom": 23, "magnetic_order": "ferromagnetic", "kind_of_order_is_decided_in_this_method": false}, "notes_on_the_results": {"notes": ["The cut breaks 14.8 Sc–In (3.09 to 3.21 Å), 9.8 In–In (3.18 Å), 9.8 Mg–In (3.13 Å), 4.9 Sc–Mg (3.18 Å) and 4.9 Sc–Sc (3.18 Å) bonds per nm², for the two new faces together.", "Another cut of this face gives 1.05 J/m².", "The remaining notes are on the crystal's structure and ground state.", "The magnetic order is undecided, since the lowest states are too close to rank with confidence."]}, "run_times": {"this_property": ["The learned potential PET-OMat, first guess at the structure, which DFT may not use (8 atoms): 7 s on 4 vCPUs (AMD EPYC).", "The learned potential PET-OMat, screening and relaxations of candidate slabs, 3 runs (at most 96 atoms): from 33 s (1 face) to 3.6 min (14 faces) on 16 vCPUs (AMD EPYC), summing to 5.0 min.", "r²SCAN relaxation in a fixed cell, 3 runs (spin-polarised, cell with vacuum, 5 steps): from 72 s (32 atoms, 36 k-points) to 5.0 min (48 atoms, 20 k-points) on 16 vCPUs, summing to 11 min.", "r²SCAN relaxation in a fixed cell (16 atoms, 81 k-points, spin-polarised, cell with vacuum, 4 steps): 2.2 min on 4 vCPUs (Intel Xeon Platinum 8488C).", "r²SCAN single point, 4 runs (spin-polarised): from 95 s (8 atoms, 1,170 k-points) to 8.4 min (48 atoms, 42 k-points, cell with vacuum) on 16 vCPUs (Intel Xeon), summing to 20 min.", "r²SCAN single point, 3 runs (spin-polarised): from 3.7 min (16 atoms, 169 k-points, cell with vacuum) to 4.5 min (8 atoms, 1,352 k-points) on 4 vCPUs (Intel Xeon), summing to 13 min.", "r²SCAN single point (16 atoms, 630 k-points, spin-polarised): 10 s on one H100 GPU.", "Together these used 10 vCPU-hours and 10 s of an H100.", "These runs were for 4 cuts of its faces together."]}}